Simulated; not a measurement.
{"formula": "Y2GaAlC", "space_group": "P4/mmm", "property": "relaxed structure and formation energy", "method": {"name": "r²SCAN", "program": "dft", "known_error": "On alloys and other crystals with few anions or none in our tests, it missed measured formation enthalpies by 0.05 eV per atom and volumes by 1.5% on average. Its competing phases and elements may have used any of our builds. Put on one zero, their energies agreed within 0.13 meV per atom in nine of ten, but about one magnetic run in fifty ended in another state."}, "notes": ["A learned potential took the relaxation's first steps, and DFT finished it. No distortion of lower symmetry was looked for, except any that an order of spins or orbitals brings, so the crystal may be unstable against one.", "The hull is built from a list of measured and predicted phases of these elements, in the same method. Most of those were relaxed by a learned potential and then loosely by DFT, which in a few left the potential's cell as it was.", "In our tests the cohesive energies of 22 transition metals missed by 0.4 eV per atom on average, and a compound carries its elements' errors in proportion.", "The states at the Fermi level are averaged over about 0.1 eV.", "Our list of phases has no other structure of this formula, so none was compared."], "values": {"formation_energy_eV_per_atom": -0.54, "energy_above_hull_meV_per_atom": 75, "cohesive_energy_eV_per_atom": 5.0, "band_gap_eV": 0.0, "states_at_fermi_level_per_eV_per_atom": 0.22, "unenhanced_sommerfeld_coefficient_mJ_per_K2_per_mol_of_atoms": 0.52, "density_g_per_cm3": 4.94, "volume_Å3_per_atom": 19.28, "magnetic_order": "none", "dimensions_of_bonding": 3, "is_polar": false, "nearest_neighbours_Å": {"Al–C": 1.95, "Y–C": 2.49, "Y–Ga": 3.16}, "neighbours": {"Y": "2 C at 2.49 Å (180° apart), 4 Ga at 3.16 Å, 4 Al at 3.16 Å and 4 Y at 3.52 Å", "Ga": "8 Y at 3.16 Å", "Al": "2 C at 1.95 Å (180° apart) and 8 Y at 3.16 Å", "C": "2 Al at 1.95 Å (180° apart) and 4 Y at 2.49 Å [CAl₂Y₄ octahedron]"}, "shortest_distances_of_other_pairs_Å": {"Ga–Al": 3.52, "Ga–Ga": 3.89, "Al–Al": 3.89}, "lowest_mixture_of_other_formulas": [{"formula": "YGa", "space_group": "Cmcm", "share_of_atoms": 0.4, "formation_energy_eV_per_atom": -0.764, "structure_is_from": "the Materials Project"}, {"formula": "Y2Al2C3", "space_group": "R-3m", "share_of_atoms": 0.311, "formation_energy_eV_per_atom": -0.486, "structure_is_from": "our own calculations"}, {"formula": "Y3AlC3", "space_group": "Pmma", "share_of_atoms": 0.156, "formation_energy_eV_per_atom": -0.519, "structure_is_from": "the Materials Project"}, {"formula": "YAl2", "space_group": "Fd-3m", "share_of_atoms": 0.133, "formation_energy_eV_per_atom": -0.581, "structure_is_from": "the Materials Project"}], "energy_above_that_mixture_meV_per_atom": 75}, "structure": {"cell": {"a": 4.977, "c": 3.891}, "sites": [["Y", "2e", 0, 0.5, 0.5], ["Ga", "1a", 0, 0, 0], ["Al", "1c", 0.5, 0.5, 0], ["C", "1d", 0.5, 0.5, 0.5]], "relaxed_in": "r²SCAN", "before_relaxation": {"source": "a calculated one from the Alexandria database", "space_group": "P4/mmm", "cell": {"a": 4.983, "c": 3.924}, "sites": [["Y", "2e", 0, 0.5, 0.5], ["Ga", "1a", 0, 0, 0], ["Al", "1c", 0.5, 0.5, 0], ["C", "1d", 0.5, 0.5, 0.5]]}}, "notes_on_the_results": {"notes": ["The formation energy is relative to hcp Y (ferromagnetic in r²SCAN, unlike the real metal; the moments lower that metal by about 40 meV per Y atom), α-Ga, fcc Al and graphite.", "No lower state came from starting with parallel spins.", "Its electrons could fill whole bands, but these overlap the next by at least 0.83 eV."]}, "run_times": {"relaxation_and_ground_state": ["The learned potential PET-MAD, first guess at the structure, which DFT may not use (5 atoms): 11 s on 4 vCPUs (AMD EPYC).", "r²SCAN single point, 5 runs (5 atoms): from 5 s (96 k-points, spin-polarised) to 8 s (882 k-points) on 4 vCPUs, summing to 31 s.", "r²SCAN relaxation (5 atoms, 384 k-points, 5 steps): 8 s on 4 vCPUs (AMD EPYC).", "r²SCAN single point with band energies (5 atoms, 448 k-points, bands at 228 k-points): 9 s on 4 vCPUs (Intel Xeon).", "Together these used 3.9 vCPU-minutes."]}}